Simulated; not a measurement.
{"material": "Pm-3m ScPt₃(110) on P6₃/mmc PdTe(10-10)", "family": "joints between two conductors", "design": {"substrate": "PdTe", "film": "ScPt3", "fit": 1}, "method": "One abrupt interface between two stoichiometric slabs in vacuum, at 0 K, with the film strained to the substrate. Indices are on the axes of each space group's standard setting. Each crystal was relaxed beforehand in r²SCAN+rVV10 in VASP. The learned potential PET-MAD ranked its faces and endings, and with D3 chose the arrangement, and but for magnetic metals and some other magnets set the film's thinning and inner displacements and each slab's far face, which DFT holds as they are. r²SCAN+rVV10 in our DFT code (PAW, 480 eV, dipole correction) relaxed up to 6 Å on each side of the interface, and the same atoms of each slab alone, for up to three pairs of endings. The values are those of the pair with the highest work of separation less the cost of its two cuts, which is the potential's less what the bare slabs gain in DFT.", "check_against_measurements": {"summary": "The works were compared with published values for 30 pairs. The 6 pairs of solid elements, whose values rest on estimated surface energies, were 0.27 J/m² off (root mean square), but the 24 of a metal on a carbide, nitride or boride, mostly measured as liquid drops and then raised by 28% (the median by which the solid metals' calculated surface energies exceed their liquids' measured surface tensions), were 1.3 J/m² too high on average, and their differences hardly beat predicting none (1.15 against 1.26 J/m²). The work functions of 41 faces, nearly all of elements, were 0.31 eV off, and 0.11 eV too low on average. Works between other compounds, and the distance, are unchecked. About a fifth of the library was added after this comparison: most of its magnets, ordered alloys and semimetals, every crystal of over 24 atoms, and those with Pr, Nd or a noble gas.", "properties": {"work of separation": {"bar": "missed, with an error in a change of 1.18 J/m², against a bar of 0.45 and 1.44 for predicting no change", "least_change_taken_as_resolved": "1.45 J/m²"}, "contact potential": {"bar": "missed, with an error in a change of 0.41 eV, against a bar of 0.30 and 0.82 for predicting no change", "least_change_taken_as_resolved": "0.45 eV"}}}, "warnings": ["Nothing tests how far the two crystals would react in time, or whether this interface could be grown. Other faces, endings or oxygen contents can give very different values."], "substrate": {"formula": "PdTe", "space_group": "P6_3/mmc", "lattice_lengths_A": [4.17, 4.17, 5.708], "face": "(10-10)", "cells_in_the_ending": 1, "outer_planes_before_relaxing": "Te, Pd₂ at 1.2 Å, Te at 2.4 Å", "on_the_relaxed_bare_face": "each element's outermost atom lies at a depth of 0.0 Å for Te and 1.2 Å for Pd", "bare_work_function_eV": 4.96}, "film": {"formula": "ScPt3", "space_group": "Pm-3m", "lattice_lengths_A": [3.973, 3.973, 3.973], "face": "(110)", "cells_in_the_ending": 1, "outer_planes_before_relaxing": "Pt₂, ScPt at 1.4 Å, Pt₂ at 2.8 Å", "on_the_relaxed_bare_face": "each element's outermost atom lies at a depth of 0.0 Å for Pt and 1.2 Å for Sc", "note": "The lattice lengths are the unstrained crystal's, and the bare levels the strained film's.", "bare_work_function_eV": 4.79}, "fit": "1 cell of ScPt₃(110) on 1 of PdTe(10-10), with [001] along [1-210], in 23.8 Å² and 36 atoms; the film is strained by +5.0% and +1.6% in the plane and −2.0% along its normal", "values": {"work_of_separation_J_per_m2": 2.48, "shortest_distance_across_A": 2.78, "contact_potential_eV": -0.17}, "standard_errors": {}, "definitions": {"work_of_separation_J_per_m2": "The energy to part the interface into two relaxed slabs, with the film still strained.", "shortest_distance_across_A": "The shortest distance between an atom of the substrate and one of the film.", "contact_potential_eV": "The film's work function less the substrate's, on the bare faces that join."}, "search": ["the learned potential PET-MAD, with D3's dispersion, relaxed 32 placings of 2 pairs of endings, and has a work of separation of 2.49 J/m² for this one", "PdTe ends, before relaxing and in one cell of its face, in Te, Pd₂ at 1.2 Å, Te at 2.4 Å", "ScPt₃ ends, before relaxing and in one cell of its face, in Pt₂, ScPt at 1.4 Å, Pt₂ at 2.8 Å"], "other_endings": ["in the same DFT with ScPt₃ ending in ScPt, Pt₂ at 1.4 Å, ScPt at 2.8 Å, which ranks 0.32 J/m² behind: contact potential −1.19 eV and work of separation 2.16 J/m², with a bare work function of 3.77 eV for ScPt₃ and Pt–Te nearest across (its joined cell's furthest atom, of Te, moved 0.20 Å)"], "bonding": "shortest distance across 2.78 Å (Pt–Pd, the film's atom first); contacts within 1.17 times their covalent radii and 0.7 Å of both atoms' shortest: Pt–Pd 8.4 per nm² at 2.78 Å, Pt–Te 16.8 per nm² at 2.85–3.06 Å, Sc–Te 4.2 per nm² at 2.89 Å", "structure": {"cell_A": [[4.17, 0.0, 0.0], [0.0, 5.708, 0.0], [0.0, 0.0, 40.32]], "symbols": "Te Pd Pd Te Te Pd Pd Te Te Pd Pd Te Te Pd Pd Te Sc Pt Pt Pt Sc Pt Pt Pt Sc Pt Pt Pt Sc Pt Pt Pt Sc Pt Pt Pt", "substrate_atoms": 16, "positions_from_the_learned_potential_A": [[0.01, 1.41, 6.78], [2.09, 0.01, 7.99], [2.09, 2.82, 7.98], [0.01, 4.27, 9.0], [2.09, 1.42, 10.38], [0.0, 5.69, 11.5], [4.17, 2.86, 11.51], [2.08, 4.28, 12.7], [0.0, 1.43, 13.91], [2.08, 0.01, 15.12], [2.09, 2.85, 15.12], [0.0, 4.28, 16.28], [2.09, 1.43, 17.53], [0.0, 0.01, 18.61], [0.0, 2.85, 18.61], [2.08, 4.28, 19.93], [2.17, 4.28, 33.54], [2.17, 1.42, 33.41], [0.09, 2.87, 32.42], [0.09, 5.68, 32.42], [2.17, 1.42, 30.86], [2.18, 4.28, 30.94], [0.09, 5.69, 29.55], [0.09, 2.85, 29.55], [2.17, 4.27, 28.19], [2.17, 1.42, 28.19], [0.09, 2.85, 26.81], [0.09, 5.7, 26.81], [2.18, 1.42, 25.42], [2.17, 4.28, 25.47], [0.1, 0.0, 24.09], [0.1, 2.84, 24.09], [2.19, 4.27, 22.78], [2.19, 1.42, 22.66], [0.09, 2.82, 21.38], [0.1, 0.03, 21.38]], "relaxed_positions_A": [[0.01, 1.41, 6.78], [2.09, 0.01, 7.99], [2.09, 2.82, 7.98], [0.01, 4.27, 9.0], [2.09, 1.42, 10.38], [0.0, 5.69, 11.5], [4.17, 2.86, 11.51], [2.08, 4.28, 12.7], [0.0, 1.43, 13.91], [2.08, 0.0, 15.12], [2.08, 2.85, 15.12], [-0.01, 4.28, 16.28], [2.08, 1.43, 17.5], [-0.02, 0.02, 18.61], [-0.02, 2.83, 18.61], [2.05, 4.28, 19.91], [2.19, 4.28, 33.54], [2.19, 1.42, 33.42], [0.1, 2.87, 32.42], [0.1, 5.68, 32.42], [2.19, 1.42, 30.87], [2.19, 4.28, 30.95], [0.11, 5.7, 29.55], [0.1, 2.86, 29.55], [2.19, 4.28, 28.19], [2.19, 1.42, 28.19], [0.11, 2.85, 26.81], [0.11, 5.7, 26.81], [2.19, 1.42, 25.43], [2.19, 4.28, 25.47], [0.11, 0.0, 24.09], [0.11, 2.84, 24.09], [2.2, 4.28, 22.79], [2.2, 1.42, 22.68], [0.11, 2.81, 21.39], [0.11, 0.03, 21.39]], "largest_force_eV_per_A": 0.029}, "run_times": ["structure search with the learned potential PET-MAD and D3 (36 atoms): 102 s on 16 vCPUs (AMD EPYC).", "r²SCAN+rVV10 relaxation of a slab in our DFT code, 5 runs (16 to 36 atoms): 40 to 95 s each on 16 vCPUs (Intel Xeon).", "r²SCAN+rVV10 single point of a slab in our DFT code, 5 runs (16 to 36 atoms): 39 to 173 s each on 16 vCPUs (Intel Xeon)."]}